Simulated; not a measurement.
{"material": "P6₃/mcm Ta₅N₆(0001) on Fd-3m LaMg₂(111)", "family": "joints between two conductors", "design": {"substrate": "LaMg2", "film": "Ta5N6", "fit": 1}, "method": "One abrupt interface between two stoichiometric slabs in vacuum, at 0 K, with the film strained to the substrate. Indices are on the axes of each space group's standard setting. Each crystal was relaxed beforehand in r²SCAN+rVV10 in VASP. The learned potential PET-MAD ranked its faces and endings, and with D3 chose the arrangement, and but for magnetic metals and some other magnets set the film's thinning and inner displacements and each slab's far face, which DFT holds as they are. r²SCAN+rVV10 in our DFT code (PAW, 480 eV, dipole correction) relaxed up to 6 Å on each side of the interface, and the same atoms of each slab alone, for up to three pairs of endings. The values are those of the pair with the highest work of separation less the cost of its two cuts, which is the potential's less what the bare slabs gain in DFT.", "check_against_measurements": {"summary": "The works were compared with published values for 30 pairs. The 6 pairs of solid elements, whose values rest on estimated surface energies, were 0.27 J/m² off (root mean square), but the 24 of a metal on a carbide, nitride or boride, mostly measured as liquid drops and then raised by 28% (the median by which the solid metals' calculated surface energies exceed their liquids' measured surface tensions), were 1.3 J/m² too high on average, and their differences hardly beat predicting none (1.15 against 1.26 J/m²). The work functions of 41 faces, nearly all of elements, were 0.31 eV off, and 0.11 eV too low on average. Works between other compounds, and the distance, are unchecked. About a fifth of the library was added after this comparison: most of its magnets, ordered alloys and semimetals, every crystal of over 24 atoms, and those with Pr, Nd or a noble gas.", "properties": {"work of separation": {"bar": "missed, with an error in a change of 1.18 J/m², against a bar of 0.45 and 1.44 for predicting no change", "least_change_taken_as_resolved": "1.45 J/m²"}, "contact potential": {"bar": "missed, with an error in a change of 0.41 eV, against a bar of 0.30 and 0.82 for predicting no change", "least_change_taken_as_resolved": "0.45 eV"}}}, "warnings": ["Nothing tests how far the two crystals would react in time, or whether this interface could be grown. Other faces, endings or oxygen contents can give very different values."], "caution": "Some of these results are doubtful; see the notes after them.", "substrate": {"formula": "LaMg2", "space_group": "Fd-3m", "lattice_lengths_A": [8.759, 8.759, 8.759], "face": "(111)", "cells_in_the_ending": 1, "outer_planes_before_relaxing": "La, Mg at 0.6 Å, La at 1.3 Å", "on_the_relaxed_bare_face": "each element's outermost atom lies at a depth of 0.0 Å for La and 0.4 Å for Mg", "bare_work_function_eV": 3.12}, "film": {"formula": "Ta5N6", "space_group": "P6_3/mcm", "lattice_lengths_A": [5.175, 5.175, 10.404], "face": "(0001)", "cells_in_the_ending": 1, "outer_planes_before_relaxing": "Ta, N₃ at 1.3 Å, Ta₃ at 2.6 Å (the cut goes through a plane of Ta₂, and leaves it partly filled, with Ta)", "on_the_relaxed_bare_face": "each element's outermost atom lies at a depth of 0.0 Å for Ta and 0.9 Å for N", "note": "The lattice lengths are the unstrained crystal's, and the bare levels the strained film's.", "bare_work_function_eV": 3.91}, "fit": "4 cells of Ta₅N₆(0001) on 3 of LaMg₂(111), with [11-20] along [1-21], in 99.7 Å² and 186 atoms; the film is strained by +3.6% and +3.6% in the plane and −2.7% along its normal", "values": {"work_of_separation_J_per_m2": 2.55, "shortest_distance_across_A": 2.22, "contact_potential_eV": 0.8}, "standard_errors": {}, "definitions": {"work_of_separation_J_per_m2": "The energy to part the interface into two relaxed slabs, with the film still strained.", "shortest_distance_across_A": "The shortest distance between an atom of the substrate and one of the film.", "contact_potential_eV": "The film's work function less the substrate's, on the bare faces that join."}, "search": ["the learned potential PET-MAD, with D3's dispersion, relaxed 32 placings of 2 pairs of endings, and has a work of separation of 2.77 J/m² for this one", "LaMg₂ ends, before relaxing and in one cell of its face, in La, Mg at 0.6 Å, La at 1.3 Å", "Ta₅N₆ ends, before relaxing and in one cell of its face, in Ta, N₃ at 1.3 Å, Ta₃ at 2.6 Å (the cut goes through a plane of Ta₂, and leaves it partly filled, with Ta)"], "other_endings": ["in the same DFT with LaMg₂ ending in Mg₃, La at 1.9 Å, Mg at 2.5 Å, which ranks 0.66 J/m² behind: contact potential +0.06 eV and work of separation 1.88 J/m², with a bare work function of 3.85 eV for LaMg₂ and N–Mg nearest across (its joined cell's furthest atom, of Mg, moved 0.74 Å)"], "bonding": "shortest distance across 2.22 Å (N–Mg, the film's atom first); contacts within 1.17 times their covalent radii and 0.7 Å of both atoms' shortest: N–Mg 4.0 per nm² at 2.22–2.35 Å, N–La 15.1 per nm² at 2.51–2.92 Å, Ta–Mg 5.0 per nm² at 2.78–3.15 Å, Ta–La 12.0 per nm² at 3.08–3.33 Å", "structure": {"cell_A": [[0.0, 10.727, 0.0], [-9.29, -5.364, 0.0], [0.0, 0.0, 43.2]], "symbols": "Mg Mg Mg La Mg La Mg Mg Mg La Mg La Mg Mg Mg La Mg La Mg Mg Mg La Mg La Mg Mg Mg La Mg La Mg Mg Mg La Mg La Mg Mg Mg La Mg La Mg Mg Mg La Mg La Mg Mg Mg La Mg La Ta N N N Ta Ta Ta N N N Ta Ta N N N Ta Ta Ta N N N Ta Ta N N N Ta Ta Ta N N N Ta Ta N N N Ta Ta Ta N N N Ta Ta N N N Ta Ta Ta N N N Ta Ta N N N Ta Ta Ta N N N Ta Ta N N N Ta Ta Ta N N N Ta Ta N N N Ta Ta Ta N N N Ta Ta N N N Ta Ta Ta N N N Ta Ta N N N Ta Ta Ta N N N Ta Ta N N N Ta Ta Ta N N N Ta Ta N N N Ta Ta Ta N N N Ta", "substrate_atoms": 54, "positions_from_the_learned_potential_A": [[-4.66, 2.68, 7.36], [-7.75, 2.68, 7.36], [-3.11, -0.01, 7.36], [-6.21, -0.0, 9.15], [-6.2, 3.57, 9.8], [-3.1, 1.79, 10.36], [-7.74, 4.47, 12.28], [-4.65, 4.47, 12.28], [-6.19, 1.79, 12.28], [-3.1, 1.79, 14.18], [-6.19, 0.0, 14.81], [-6.11, 3.55, 15.35], [-1.47, 0.56, 18.16], [-4.6, 0.71, 17.37], [-2.9, 3.49, 17.31], [-6.0, 3.52, 18.39], [-3.44, 1.77, 20.09], [-7.05, 0.25, 20.37], [-7.76, -2.68, 7.36], [-1.56, 2.68, 7.36], [-6.21, 5.35, 7.36], [-0.01, -0.0, 9.15], [-0.01, 3.57, 9.8], [-6.2, -3.57, 10.36], [-1.55, 4.47, 12.28], [-7.74, -0.89, 12.28], [-9.29, -3.58, 12.28], [-6.19, -3.58, 14.18], [0.0, 0.0, 14.81], [-9.19, -1.85, 15.63], [-4.7, 6.31, 17.05], [-7.73, 6.22, 17.52], [-6.05, -2.03, 18.13], [-9.02, -2.49, 20.28], [-7.3, 5.59, 20.88], [-8.92, 2.95, 20.27], [-1.57, 8.04, 7.36], [-4.65, -2.68, 7.36], [-0.01, 5.35, 7.36], [-3.11, 5.36, 9.15], [-3.1, 8.93, 9.8], [-0.01, 7.15, 10.36], [-4.65, -0.89, 12.28], [-1.55, 9.83, 12.28], [-3.1, 7.15, 12.28], [0.0, 7.15, 14.18], [-3.1, 5.36, 14.81], [-3.17, -1.56, 15.36], [-7.78, 0.91, 17.11], [-1.86, 6.89, 16.98], [-9.2, 3.6, 17.01], [-2.85, 8.53, 20.11], [-0.79, 5.2, 18.62], [-4.11, 5.45, 20.27], [-1.16, 5.62, 35.84], [-1.17, 9.26, 35.0], [-2.64, 6.48, 35.01], [-8.96, 1.1, 35.0], [-2.81, -0.68, 33.69], [-8.82, -0.7, 33.69], [-1.14, 7.51, 33.69], [-8.94, 1.1, 32.4], [-1.18, 9.25, 32.4], [-2.65, 6.5, 32.4], [-2.71, 8.3, 31.2], [-1.16, 5.62, 31.17], [-4.26, 7.47, 29.94], [-2.66, -0.67, 29.94], [-1.21, 7.38, 29.94], [-1.1, 9.16, 28.63], [-8.9, 1.22, 28.62], [-2.77, 6.48, 28.63], [-2.65, -0.67, 27.31], [-1.21, 7.38, 27.31], [-4.26, 7.47, 27.31], [-1.15, 5.62, 26.12], [-2.71, 8.3, 26.05], [-1.22, 9.25, 24.84], [-2.63, 6.53, 24.84], [-8.94, 1.1, 24.86], [-2.79, -0.67, 23.5], [-8.82, -0.7, 23.55], [-1.15, 7.49, 23.52], [-8.87, 1.14, 22.22], [-1.2, 9.23, 22.19], [-2.69, 6.52, 22.2], [-1.12, 5.61, 21.35], [-5.8, -2.43, 35.84], [-5.82, 1.22, 35.0], [-7.29, -1.56, 35.01], [-4.31, -1.58, 35.0], [-7.45, 2.01, 33.69], [-4.18, 7.34, 33.69], [-5.79, -0.54, 33.69], [-4.29, -1.58, 32.4], [-5.83, 1.2, 32.4], [-7.3, -1.54, 32.4], [-7.35, 0.25, 31.2], [-5.81, -2.42, 31.17], [-8.91, -0.57, 29.94], [-7.3, 2.01, 29.94], [-5.86, -0.67, 29.94], [-5.75, 1.11, 28.63], [-4.25, -1.46, 28.62], [-7.41, -1.56, 28.63], [-7.29, 2.01, 27.31], [-5.86, -0.67, 27.31], [-8.9, -0.58, 27.31], [-5.81, -2.43, 26.12], [-7.36, 0.26, 26.05], [-5.84, 1.19, 24.87], [-7.28, -1.53, 24.85], [-4.28, -1.6, 24.84], [-7.43, 2.04, 23.58], [-4.2, 7.34, 23.53], [-5.77, -0.59, 23.52], [-4.3, -1.58, 22.2], [-5.78, 1.19, 22.3], [-7.31, -1.57, 22.21], [-5.78, -2.5, 21.22], [-5.8, 2.94, 35.84], [-5.82, 6.58, 35.0], [-7.29, 3.8, 35.01], [-4.31, 3.78, 35.0], [-7.45, -3.36, 33.69], [-4.18, 1.98, 33.69], [-5.79, 4.83, 33.69], [-4.29, 3.79, 32.4], [-5.83, 6.57, 32.4], [-7.3, 3.82, 32.4], [-7.35, 5.62, 31.2], [-5.81, 2.94, 31.17], [-8.91, 4.79, 29.94], [-7.3, -3.35, 29.94], [-5.86, 4.69, 29.94], [-5.75, 6.48, 28.63], [-4.25, 3.9, 28.62], [-7.41, 3.8, 28.63], [-7.29, -3.35, 27.31], [-5.86, 4.69, 27.31], [-8.9, 4.79, 27.31], [-5.8, 2.93, 26.12], [-7.36, 5.61, 26.06], [-5.84, 6.57, 24.86], [-7.31, 3.84, 24.89], [-4.27, 3.78, 24.88], [-7.42, -3.33, 23.54], [-4.19, 1.99, 23.55], [-5.78, 4.8, 23.6], [-4.25, 3.82, 22.29], [-5.82, 6.5, 22.23], [-7.36, 3.87, 22.29], [-5.82, 2.99, 21.38], [-1.16, 0.25, 35.84], [-1.17, 3.9, 35.0], [-2.64, 1.12, 35.01], [-8.96, -4.26, 35.0], [-2.81, 4.69, 33.69], [-8.82, 4.66, 33.69], [-1.14, 2.14, 33.69], [-8.94, -4.26, 32.4], [-1.18, 3.89, 32.4], [-2.65, 1.14, 32.4], [-2.71, 2.94, 31.2], [-1.16, 0.26, 31.17], [-4.26, 2.11, 29.94], [-2.66, 4.7, 29.94], [-1.21, 2.01, 29.94], [-1.1, 3.8, 28.63], [-8.9, -4.15, 28.62], [-2.77, 1.12, 28.63], [-2.65, 4.7, 27.31], [-1.21, 2.01, 27.31], [-4.26, 2.11, 27.31], [-1.17, 0.26, 26.11], [-2.7, 2.94, 26.05], [-1.18, 3.89, 24.86], [-2.64, 1.15, 24.84], [-8.93, -4.27, 24.86], [-2.77, 4.7, 23.55], [-8.89, 4.68, 23.54], [-1.13, 2.12, 23.54], [-8.9, -4.26, 22.21], [-1.15, 3.85, 22.25], [-2.69, 1.17, 22.21], [-1.2, 0.3, 21.24]], "relaxed_positions_A": [[-4.66, 2.68, 7.36], [-7.75, 2.68, 7.36], [-3.11, -0.01, 7.36], [-6.21, -0.0, 9.15], [-6.2, 3.57, 9.8], [-3.1, 1.79, 10.36], [-7.74, 4.47, 12.28], [-4.65, 4.47, 12.28], [-6.19, 1.79, 12.28], [-3.1, 1.79, 14.18], [-6.19, 0.0, 14.81], [-6.14, 3.5, 15.29], [-1.46, 0.55, 18.33], [-4.59, 0.65, 17.47], [-2.87, 3.55, 17.4], [-6.05, 3.48, 18.54], [-3.42, 1.87, 20.2], [-7.02, 0.33, 20.47], [-7.76, -2.68, 7.36], [-1.56, 2.68, 7.36], [-6.21, 5.35, 7.36], [-0.01, -0.0, 9.15], [-0.01, 3.57, 9.8], [-6.2, -3.57, 10.36], [-1.55, 4.47, 12.28], [-7.74, -0.89, 12.28], [-9.29, -3.58, 12.28], [-6.19, -3.58, 14.18], [0.0, 0.0, 14.81], [-9.17, -1.81, 15.65], [-4.76, 6.24, 17.08], [-7.8, 6.21, 17.55], [-6.03, -2.07, 18.34], [-9.04, -2.44, 20.41], [-7.32, 5.68, 20.98], [-8.92, 3.07, 20.37], [-1.57, 8.04, 7.36], [-4.65, -2.68, 7.36], [-0.01, 5.35, 7.36], [-3.11, 5.36, 9.15], [-3.1, 8.93, 9.8], [-0.01, 7.15, 10.36], [-4.65, -0.89, 12.28], [-1.55, 9.83, 12.28], [-3.1, 7.15, 12.28], [0.0, 7.15, 14.18], [-3.1, 5.36, 14.81], [-3.15, -1.57, 15.33], [-7.74, 0.86, 17.2], [-1.99, 6.85, 17.06], [-9.26, 3.55, 17.07], [-2.86, 8.57, 20.24], [-0.76, 5.31, 18.78], [-4.11, 5.49, 20.36], [-1.17, 5.69, 36.01], [-1.18, 9.33, 35.17], [-2.65, 6.55, 35.17], [-8.96, 1.17, 35.17], [-2.81, -0.61, 33.86], [-8.83, -0.63, 33.85], [-1.15, 7.58, 33.85], [-8.95, 1.17, 32.56], [-1.19, 9.32, 32.56], [-2.66, 6.57, 32.56], [-2.72, 8.37, 31.37], [-1.17, 5.69, 31.33], [-4.27, 7.54, 30.1], [-2.66, -0.6, 30.1], [-1.22, 7.44, 30.1], [-1.11, 9.23, 28.79], [-8.9, 1.29, 28.79], [-2.77, 6.55, 28.79], [-2.66, -0.6, 27.48], [-1.22, 7.44, 27.48], [-4.27, 7.54, 27.48], [-1.17, 5.69, 26.22], [-2.71, 8.37, 26.26], [-1.22, 9.31, 25.01], [-2.65, 6.6, 25.01], [-8.92, 1.17, 25.03], [-2.79, -0.6, 23.68], [-8.84, -0.61, 23.72], [-1.15, 7.54, 23.7], [-8.86, 1.22, 22.4], [-1.2, 9.27, 22.37], [-2.71, 6.58, 22.37], [-1.1, 5.69, 21.52], [-5.81, -2.36, 36.01], [-5.82, 1.29, 35.17], [-7.29, -1.49, 35.17], [-4.32, -1.51, 35.17], [-7.46, 2.08, 33.86], [-4.18, 7.41, 33.85], [-5.8, -0.47, 33.85], [-4.3, -1.51, 32.56], [-5.84, 1.27, 32.56], [-7.3, -1.47, 32.56], [-7.36, 0.32, 31.37], [-5.81, -2.35, 31.33], [-8.91, -0.5, 30.1], [-7.31, 2.08, 30.1], [-5.86, -0.6, 30.1], [-5.76, 1.18, 28.79], [-4.26, -1.39, 28.79], [-7.42, -1.49, 28.79], [-7.3, 2.08, 27.48], [-5.86, -0.6, 27.48], [-8.91, -0.51, 27.48], [-5.82, -2.37, 26.23], [-7.36, 0.32, 26.28], [-5.85, 1.25, 25.05], [-7.29, -1.45, 25.02], [-4.28, -1.53, 25.02], [-7.43, 2.12, 23.74], [-4.22, 7.41, 23.71], [-5.77, -0.52, 23.7], [-4.28, -1.52, 22.38], [-5.81, 1.24, 22.47], [-7.33, -1.47, 22.39], [-5.8, -2.44, 21.45], [-5.81, 3.0, 36.01], [-5.82, 6.65, 35.17], [-7.29, 3.87, 35.17], [-4.32, 3.85, 35.17], [-7.46, -3.29, 33.86], [-4.18, 2.05, 33.85], [-5.8, 4.9, 33.85], [-4.3, 3.86, 32.56], [-5.84, 6.64, 32.56], [-7.3, 3.89, 32.56], [-7.36, 5.69, 31.37], [-5.81, 3.01, 31.33], [-8.91, 4.86, 30.1], [-7.31, -3.28, 30.1], [-5.86, 4.76, 30.1], [-5.76, 6.55, 28.79], [-4.26, 3.97, 28.79], [-7.42, 3.87, 28.79], [-7.3, -3.28, 27.48], [-5.86, 4.76, 27.48], [-8.91, 4.86, 27.48], [-5.82, 3.01, 26.23], [-7.37, 5.69, 26.27], [-5.84, 6.63, 25.03], [-7.32, 3.92, 25.05], [-4.27, 3.84, 25.05], [-7.42, -3.25, 23.72], [-4.2, 2.05, 23.73], [-5.78, 4.86, 23.77], [-4.23, 3.9, 22.46], [-5.82, 6.54, 22.39], [-7.38, 3.96, 22.44], [-5.81, 3.06, 21.58], [-1.17, 0.32, 36.01], [-1.18, 3.97, 35.17], [-2.65, 1.19, 35.17], [-8.96, -4.19, 35.17], [-2.81, 4.76, 33.86], [-8.83, 4.73, 33.85], [-1.15, 2.21, 33.85], [-8.95, -4.19, 32.56], [-1.19, 3.96, 32.56], [-2.66, 1.21, 32.56], [-2.72, 3.01, 31.37], [-1.17, 0.33, 31.33], [-4.27, 2.18, 30.1], [-2.66, 4.77, 30.1], [-1.22, 2.08, 30.1], [-1.11, 3.87, 28.79], [-8.9, -4.08, 28.79], [-2.77, 1.19, 28.79], [-2.66, 4.77, 27.48], [-1.22, 2.08, 27.48], [-4.27, 2.18, 27.48], [-1.18, 0.33, 26.23], [-2.72, 3.0, 26.28], [-1.2, 3.94, 25.03], [-2.64, 1.23, 25.01], [-8.93, -4.2, 25.02], [-2.77, 4.78, 23.71], [-8.9, 4.75, 23.71], [-1.12, 2.19, 23.7], [-8.89, -4.18, 22.39], [-1.14, 3.92, 22.43], [-2.74, 1.26, 22.37], [-1.24, 0.37, 21.47]], "largest_force_eV_per_A": 0.058}, "notes_on_the_results": {"warnings": ["The joined cell has rearranged, moving an atom of La in LaMg₂ by 2.3 Å, and another search could end elsewhere.", "The crystals have begun to react or mix, and the values include that. These atoms have lost at least half of their shortest bonds to their own crystal, and are bonded to the other: 1 Mg of LaMg₂ (from Mg to N).", "In the joined cell, through much of the slab of LaMg₂, some distances between neighbours have changed by about 0.5 Å beyond any strain, so it may no longer have the structure that is named."]}, "run_times": ["structure search with the learned potential PET-MAD and D3 (186 atoms): 550 s on 16 vCPUs (AMD EPYC).", "r²SCAN+rVV10 relaxation of a slab in our DFT code, 5 runs (54 to 186 atoms): 72 to 1,937 s each on 16 vCPUs (AMD EPYC, Intel Xeon).", "r²SCAN+rVV10 single point of a slab in our DFT code, 2 runs (186 atoms): 250 to 692 s each on 60 vCPUs (AMD EPYC, Intel Xeon).", "r²SCAN+rVV10 single point of a slab in our DFT code, 3 runs (54 to 132 atoms): 86 to 237 s each on 16 vCPUs (AMD EPYC)."]}